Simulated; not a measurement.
{"title": "Cl₂ breaking its Cl–Cl bond, on bare GaSb(110)", "sort": "an etchant's dissociation", "process": "chemical etching, by neutral molecules or atoms in a vacuum, with no ions, light or solvent", "equation": "the surface + Cl₂(g) → Cl (on 1 Ga) + Cl (on 1 Sb)", "notation": "A star marks an atom that is bound to the rest of the solid, a dot a dangling bond, and (g) one molecule or atom in the gas.", "surface": "bare GaSb(110).", "molecules": ["Cl₂, chlorine"], "series": [{"series": "A molecule breaks one of its bonds on a bare surface (the surface: bare GaSb(110))", "what_changes": "the etchant", "here": "Cl₂"}, {"series": "A molecule breaks one of its bonds on a bare surface (the etchant: Cl₂)", "what_changes": "the surface and its site", "here": "bare GaSb(110)"}], "method": {"slab": "The slab was cut from the bulk crystal, with 5 atomic layers and a bare, relaxed back. The lowest 2 are held. For this record DFT relaxed all but the 24 held atoms of the slab's 60 (Ga₃₀Sb₃₀), in a periodic cell of 12.95 by 12.21 Å at 90° (1.58 nm²) that is 27.5 Å high. The cell's sides and the held atoms' places were set beforehand, with our DFT code, another plane-wave PAW code.", "dft": "Plane-wave PAW DFT in VASP 6.6.1, with a cutoff of 500 eV, a 2×2 mesh of k-points shifted from Γ by 0.5 and 0.5 of a step, Gaussian smearing of 0.01 eV and a dipole correction. Each gas is one molecule in a box, at the same cutoff. The PAW datasets are VASP's Cl_h, Ga_d and Sb_GW, whose projectors are applied in real space on slabs. Structures were converged on r²SCAN+rVV10's own forces, to 0.045 eV/Å unless a doubt says otherwise, by our optimiser, in which a learned potential only chooses the next point. Each energy is then a single point from a fresh start, with its total moment held at a whole number. Where a closed shell on a slab had orbitals that polarise easily, or a narrow gap, a start with opposed moments was tried too, and a triplet if that won, if the gap was narrow or, in r²SCAN+rVV10, if one atom had filled and empty levels close together. A molecule with a small gap was tried at other total moments. Other methods began from r²SCAN+rVV10's moments, and on a slab kept an open shell's total. The lowest state is given, and that search can miss a lower one. The values in HSE06-D3(BJ), rev-vdW-DF2 and RPBE are such single points on r²SCAN+rVV10's structures, and not those methods' own minima or saddles. RPBE has no dispersion term, so can put a state that dispersion binds, as it does a large adsorbed molecule, far too high. Short launches in RPBE start each run, seed its spins, and print the charges of r²SCAN+rVV10's orbitals, which they then hold still. Their energies and forces, of which VASP can warn, aren't used. HSE06's exact exchange is on VASP's coarser grid (PRECFOCK = Fast), which by an estimate puts about 1% of such cases off by 0.02 to 0.05 eV, or over 10% of a small value.", "search": "Paths were searched with the potential PET-MAD (PET-MAD-S 1.6, learned from r²SCAN without spin), with D3(BJ) added. From 3 choices of reacting atoms it relaxed 80 poses with the bonds half made, tried to climb from 16 of them to saddles, and drove the bonds from 10 other starts, and found 10 paths, repeats included. The choices were of these sorts: with only Cl drawn to Ga; with Cl drawn to Ga and Cl to Sb; with Cl drawn to Ga and Cl to Ga. One of the lowest paths was then tried in DFT. A lower path, or another reaction altogether, may exist. Any barrier between the gas and the path's start wasn't searched for in DFT. Beside those counts, a second search from 40 new starts, with another learned potential, offered DFT no further path. The lowest product was sought from poses of the whole gas, and then by 192 relaxations in another learned potential, with the fragments set down at random sites or as in like cases' products. DFT relaxed 3 of the forms that those searches gave. The times that are listed leave out those searches' runs on the potentials.", "zero_point_terms": "They are harmonic, from the vibrations of 9 atoms at and around the reacting bonds, with all the others held. DFT's are from central differences of 0.03 Å, which soften the turning of an X–H, so that a free H₂'s or HF's reads up to about 200i cm⁻¹. "}, "known_errors": ["This sort of step hasn't been checked against measurements. Where 17 saddles from the same search were set against experiments, mostly for small molecules on silicon and metals, r²SCAN+rVV10's energy from the gas was off by 0.38 eV on average (70% of their mean size), and too low in 16. These checks, and any counts of repeated searches, are from calculations in our DFT code, another code. The quickest 26 of 28 steps that were searched afresh in both codes had the same sort of outcome, though in one a search found only a part of the path. Their r²SCAN+rVV10 barriers and other energies differed by a mean 0.018 eV (under 2%), and by at most 0.05 eV but for two reaction energies (0.13 and 0.28 eV), whose searches probably found different products. The other 2 weren't compared.", "In a random 44 steps with a whole barrier, a harder search from another seed moved that by a mean 0.04 eV (3%), and lowered no highest saddle by over 0.05 eV, but in two it found only a barrier 0.3 or 0.5 eV (5 or 48%) higher. Of eight with a partial or stray path, it lowered one by 1.05 eV (75% of those barriers' mean). Of 11 with no barrier, it gave a saddle in one. ", "Energies are electronic ones, extrapolated to no smearing, with no zero-point, thermal or entropy terms and no spin–orbit coupling. They hold for this slab and coverage, and the slab's size wasn't varied for this case."], "reacting_bonds": {"mechanism_searched": "One Cl–Cl bond parts. The halves were drawn towards open atoms of the surface, but are free to end anywhere, or to part further.", "site_and_mechanism": "with Cl drawn to Ga and Cl to Ga", "bonds_to_break": ["Cl61–Cl62"], "pairs_that_the_search_drew_together": ["Ga49–Cl61", "Ga51–Cl62"]}, "outcome": "No barrier was found along this path. DFT followed it downhill to the reacted state. It starts 0.27 eV below the reactants apart, with the gas's nearest atom 3.9 Å from one of the surface's. The lowest product found is another form of Cl (on 1 Ga) + Cl (on 1 Sb).", "values": [{"quantity": "barrier from the path's start to its end", "definition": "No saddle was found, in r²SCAN+rVV10. The other methods didn't test that.", "eV": {"r²SCAN+rVV10": 0.0}}, {"quantity": "reaction energy", "definition": "The energy of the path's end less that of the reactants apart. It's negative where the step releases energy. The product is the minimum in which this path ends, and may not be the lowest.", "eV": {"r²SCAN+rVV10": -3.25, "HSE06-D3(BJ)": -3.24, "rev-vdW-DF2": -3.04, "RPBE": -2.46}, "agreement": "The slab's 3 methods with dispersion agree on the sign, and span 0.21 eV, or 6% of r²SCAN+rVV10's value. RPBE, without dispersion, has the same sign as r²SCAN+rVV10.", "zero_point_term_to_add_eV": {"r²SCAN+rVV10": 0.02}}, {"quantity": "reaction energy to the lowest product found", "definition": "The energy of the same bond's splitting, to the lowest product of a separate search over sites and conformers, which a learned potential proposed and DFT relaxed. No path to that product was calculated. This case's series take this value. In it Cl61 is bonded to Ga49; Cl62 is bonded to Sb59.", "eV": {"r²SCAN+rVV10": -3.66, "HSE06-D3(BJ)": -3.69, "rev-vdW-DF2": -3.41, "RPBE": -2.85}, "agreement": "The slab's 3 methods with dispersion agree on the sign, and span 0.28 eV, or 8% of r²SCAN+rVV10's value. RPBE, without dispersion, has the same sign as r²SCAN+rVV10."}], "states": {"about": "All of these are r²SCAN+rVV10's, unless a key names another method. An atom's number is its place in the cell, and a bonded neighbour is any atom within about 1.3 times the sum of the covalent radii, which at a saddle can be a mere contact. Energies count from the surface before the step, with any arriving gas far away. A slab's gap and edges are those of the whole thin slab at its k-points, surface states and underside included, so they aren't the material's own. Those points omit Γ, so they can overstate even the slab's gap, and serve only to compare states. Where a molecule has no bound empty level, its LUMO is a state of its box. The dipole is the whole cell's, and is positive where its positive end is on top. Bader's charges are from VASP's smooth valence density, in basins that critic2 found, and in tests lay up to 0.23 e from those of our DFT code (about 6% of Si's, and 10% of H's). ", "in_order": [{"state": "the surface before the step", "is": "a minimum", "bonded_neighbours_Å": {"Ga49": "Sb43 2.62, Sb55 2.63, Sb59 2.63", "Ga51": "Sb45 2.62, Sb55 2.63, Sb57 2.63"}, "bader_charges_e": {"Ga49": 0.32, "Ga51": 0.32}, "gap_eV": {"r²SCAN+rVV10": 1.33, "HSE06-D3(BJ)": 1.67}, "band_edges_from_the_vacuum_eV": {"r²SCAN+rVV10": {"highest_filled": -5.12, "lowest_empty": -3.79}, "HSE06-D3(BJ)": {"highest_filled": -5.24, "lowest_empty": -3.57}}, "dipole_e_Å": 0.0}, {"state": "the arriving gas", "is": "a molecule of Cl₂", "lengths_Å": {"Cl61–Cl62": 1.99}, "bonded_neighbours_Å": {"Cl61": "Cl62 1.99", "Cl62": "Cl61 1.99"}, "bader_charges_e": {"Cl61": 0.0, "Cl62": 0.0}, "homo_lumo_gap_eV": {"r²SCAN+rVV10": 3.5, "HSE06-D3(BJ)": 4.8}}, {"state": "the path's start", "is": "no minimum, but the point from which DFT's free relaxation began, as the potential's search placed it", "energy_eV": -0.27, "lengths_Å": {"Cl61–Cl62": 1.99, "Ga49–Cl61": 3.86, "Ga51–Cl62": 3.87}}, {"state": "the path's end", "is": "a minimum", "energy_eV": -3.25, "lengths_Å": {"Cl61–Cl62": 3.55, "Ga49–Cl61": 4.62, "Ga51–Cl62": 4.82}, "bonded_neighbours_Å": {"Ga49": "Cl62 2.22, Sb55 2.66, Sb43 2.67, Sb59 2.68", "Ga51": "Sb55 2.61, Sb57 2.63, Sb45 2.64", "Cl61": "Sb60 2.37", "Cl62": "Ga49 2.22"}, "bader_charges_e": {"Ga49": 0.64, "Ga51": 0.33, "Cl61": -0.52, "Cl62": -0.64, "sum over the atoms from the gas": -1.15}, "gap_eV": {"r²SCAN+rVV10": 1.23, "HSE06-D3(BJ)": 1.57}, "dipole_e_Å": -0.37, "other_bonds_since_the_reactants": "Ga49–Cl62 and Sb60–Cl61 formed"}]}, "structures": {"about": "Positions in Å of the reacting groups and the atoms that hold them, with the vacuum along +z. The minima and saddles are r²SCAN+rVV10's. The slab is periodic in its plane, so two bonded atoms may be printed a cell apart.", "the path's start": "Sb43 4.32 1.48 12.76; Sb45 8.63 1.48 12.76; Ga49 4.33 3.48 14.45; Ga51 8.62 3.48 14.45; Sb55 6.47 4.80 15.18; Sb57 10.79 4.77 15.20; Sb59 2.16 4.77 15.20; Sb60 2.16 -1.33 15.20; Cl61 5.47 1.75 17.70; Cl62 7.46 1.74 17.70", "the path's end": "Sb43 4.34 1.57 12.82; Sb45 8.62 1.48 12.80; Ga49 4.39 3.23 14.91; Ga51 8.62 3.52 14.48; Sb55 6.49 4.84 15.18; Sb57 10.81 4.78 15.20; Sb59 2.21 4.76 15.27; Sb60 2.11 -1.72 14.68; Cl61 1.78 -0.24 16.50; Cl62 4.64 1.86 16.64"}, "run_times": ["search for the step's paths with the learned potential PET-MAD and D3(BJ) (62 atoms): 805 s on 16 vCPUs (AMD EPYC).", "starts for a second search with the learned potential PET-MAD and D3(BJ) (62 atoms): 221 s on 8 vCPUs (AMD EPYC).", "searches for saddles and their ends with a learned potential, and not DFT (62 atoms): 109 s on one shared H100.", "r²SCAN+rVV10 relaxation in VASP, with the learned potential PET-MAD choosing the steps, 5 runs (60 to 62 atoms): 624 to 6,225 s each on 32 vCPUs (AMD EPYC, Intel Xeon).", "r²SCAN+rVV10 single point in VASP, after a rough start in RPBE, 7 runs (60 to 62 atoms): 1,471 to 3,691 s each on 32 vCPUs (AMD EPYC, Intel Xeon).", "r²SCAN+rVV10 relaxation of a molecule in VASP, with the learned potential PET-MAD choosing the steps (2 atoms): 92 s on 8 vCPUs (AMD EPYC).", "r²SCAN+rVV10 single point of a molecule in VASP, after a rough start in RPBE (2 atoms): 130 s on 8 vCPUs (AMD EPYC).", "r²SCAN+rVV10 search for saddles and their ends in VASP, with the learned potential PET-MAD choosing the steps (62 atoms): 12,053 s on 32 vCPUs (AMD EPYC).", "rev-vdW-DF2 single point in VASP, after a rough start in RPBE, 3 runs (60 to 62 atoms): 786 to 1,317 s each on 32 vCPUs (AMD EPYC, Intel Xeon).", "RPBE single point in VASP, after a rough start in RPBE, 3 runs (60 to 62 atoms): 788 to 964 s each on 32 vCPUs (AMD EPYC, Intel Xeon).", "HSE06-D3(BJ) single point in VASP, after a rough start in RPBE, 3 runs (60 to 62 atoms): 4,049 to 16,182 s each on 32 vCPUs (AMD EPYC).", "rev-vdW-DF2 single point of a molecule in VASP, after a rough start in RPBE (2 atoms): 137 s on 8 vCPUs (AMD EPYC).", "RPBE single point of a molecule in VASP, after a rough start in RPBE (2 atoms): 50 s on 8 vCPUs (AMD EPYC).", "HSE06-D3(BJ) single point of a molecule in VASP, after a rough start in RPBE (2 atoms): 31 s on 8 vCPUs (AMD EPYC).", "r²SCAN+rVV10 force constants by finite differences in VASP, 2 runs (60 to 62 atoms): 16,027 to 16,970 s each on 32 vCPUs (AMD EPYC).", "r²SCAN+rVV10 force constants by finite differences in VASP (2 atoms): 271 s on 8 vCPUs (AMD EPYC)."]}